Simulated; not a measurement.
{"formula": "Pd5PtAg6", "space_group": "Immm", "property": "relaxed structure and formation energy", "method": {"name": "r²SCAN", "program": "dft", "known_error": "On alloys and other crystals with few anions or none in our tests, it missed measured formation enthalpies by 0.05 eV per atom and volumes by 1.5% on average. Its competing phases and elements may have used any of our builds. Put on one zero, their energies agreed within 0.13 meV per atom in nine of ten, but about one magnetic run in fifty ended in another state."}, "notes": ["A learned potential took the relaxation's first steps, and DFT finished it. No distortion of lower symmetry was looked for, except any that an order of spins or orbitals brings, so the crystal may be unstable against one.", "The values with spin–orbit coupling rest on a further run, with no atom moved. All the others leave it out.", "The hull is built from a list of measured and predicted phases of these elements, in the same method. Most of those were relaxed by a learned potential and then loosely by DFT, which in a few left the potential's cell as it was.", "In our tests the cohesive energies of 22 transition metals missed by 0.4 eV per atom on average, and a compound carries its elements' errors in proportion.", "The states at the Fermi level are averaged over about 0.1 eV.", "A label such as Pd1 counts that element's sites, in the structure's order.", "The formation energy is relative to fcc Pd (ferromagnetic in r²SCAN, unlike the real metal; the moments lower that metal by about 10 meV per Pd atom), fcc Pt and fcc Ag.", "Our list of phases has no other structure of this formula, so none was compared."], "values": {"formation_energy_eV_per_atom": -0.047, "energy_above_hull_meV_per_atom": 30, "cohesive_energy_eV_per_atom": 3.66, "band_gap_eV": 0.0, "states_at_fermi_level_per_eV_per_atom": 0.35, "unenhanced_sommerfeld_coefficient_mJ_per_K2_per_mol_of_atoms": 0.83, "density_g_per_cm3": 11.87, "volume_Å3_per_atom": 16.02, "magnetic_order": "none", "formation_energy_with_spin_orbit_eV_per_atom": -0.043, "band_gap_with_spin_orbit_eV": 0.0, "states_at_fermi_level_with_spin_orbit_per_eV_per_atom": 0.37, "dimensions_of_bonding": 3, "is_polar": false, "nearest_neighbours_Å": {"Pd–Pt": 2.78, "Ag–Ag": 2.8, "Pd–Pd": 2.81}, "neighbours": {"Pd1": "4 Pd at 2.81 Å and 8 Ag (4 at 2.83 and 4 at 2.84 Å) [cuboctahedron]", "Pd2": "2 Pt at 2.78 Å, 2 Pd at 2.81 Å and 8 Ag (2 at 2.84 and 6 at 2.85 Å) [cuboctahedron]", "Pd3": "4 Pd at 2.81 Å and 8 Ag at 2.84 Å [cuboctahedron]", "Pt": "4 Pd at 2.78 Å and 8 Ag (4 at 2.85 and 4 at 2.86 Å) [cuboctahedron]", "Ag1": "4 Ag at 2.80 Å, 6 Pd (2 at 2.83 and 4 at 2.84 Å) and 2 Pt at 2.86 Å [cuboctahedron]", "Ag2": "4 Ag at 2.80 Å, 7 Pd (4 at 2.84 and 3 at 2.85 Å) and 1 Pt at 2.85 Å [cuboctahedron]"}, "shortest_distances_of_other_pairs_Å": {"Pt–Pt": 3.97}, "lowest_mixture_of_other_formulas": [{"formula": "PdAg", "space_group": "R-3m", "share_of_atoms": 0.833, "formation_energy_eV_per_atom": -0.076, "structure_is_from": "the Materials Project"}, {"formula": "PtAg", "space_group": "R-3m", "share_of_atoms": 0.167, "formation_energy_eV_per_atom": -0.082, "structure_is_from": "the Materials Project"}], "energy_above_that_mixture_meV_per_atom": 30}, "structure": {"cell": {"a": 3.965, "b": 8.157, "c": 11.886}, "sites": [["Pd", "2a", 0, 0, 0], ["Pd", "4i", 0, 0, 0.3356], ["Pd", "4j", 0.5, 0, 0.1681], ["Pt", "2d", 0.5, 0, 0.5], ["Ag", "4h", 0, 0.2524, 0.5], ["Ag", "8l", 0, 0.2488, 0.1669]], "relaxed_in": "r²SCAN", "before_relaxation": {"source": "a calculated one from the Alexandria database", "space_group": "Immm", "cell": {"a": 4.011, "b": 8.223, "c": 12.032}, "sites": [["Pd", "2a", 0, 0, 0], ["Pd", "4i", 0, 0, 0.3354], ["Pd", "4j", 0.5, 0, 0.1677], ["Pt", "2d", 0.5, 0, 0.5], ["Ag", "4h", 0, 0.2518, 0.5], ["Ag", "8l", 0, 0.2491, 0.1668]]}}, "notes_on_the_results": {"notes": ["No lower state came from starting with parallel or opposed spins."]}, "run_times": {"relaxation_and_ground_state": ["The learned potential PET-MAD, first guess at the structure, which DFT may not use (12 atoms): 16 s on 4 vCPUs (AMD EPYC).", "r²SCAN single point, 9 runs (12 atoms): from 17 s (189 k-points, light settings) to 71 s (432 k-points) on 4 vCPUs (Intel Xeon), summing to 4.6 min.", "r²SCAN single point, 3 runs (24 atoms, spin-polarised, light settings): from 30 s (108 k-points) to 54 s (144 k-points) on 16 vCPUs, summing to 1.9 min.", "r²SCAN relaxation, 2 runs (12 atoms, 6 steps): 13 s (432 k-points) and 33 s (189 k-points) on 16 vCPUs.", "r²SCAN single point with band energies (12 atoms, 288 k-points, bands at 193 k-points): 45 s on 16 vCPUs (Intel Xeon).", "r²SCAN single point with density of states (12 atoms, 128 k-points, 1,024-point k-mesh for the density of states): 24 s on 16 vCPUs (Intel Xeon).", "r²SCAN+SOC single point with density of states (12 atoms, 128 k-points, 1,024-point k-mesh for the density of states): 2.0 min on 16 vCPUs (Intel Xeon).", "Together these used 1.9 vCPU-hours."]}}